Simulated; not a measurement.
{"formula": "Gd2Mo2O7", "space_group": "I4_1/a", "property": "magnetic ground state among collinear orders", "method": {"name": "r²SCAN+U (U = 2.7 eV on Mo)", "program": "dft", "known_error": "On oxides and halides with a U in our tests, it told rightly whether a magnet has a net moment or is an antiferromagnet in 158 of 184, missed measured ordered moments by 0.3 μB on average, and gave an order to 10 of 11 that really have none."}, "notes": ["The moments are spins alone, and a site's is that within a sphere whose radius is about 0.4 of its atom's shortest bond. That holds only a third to three quarters of a 4d or 5d ion's spin.", "The gap in r²SCAN+U may be too narrow, but a U on Mo or W can also open a gap in a crystal that is really a metal.", "With a U, an order of the d orbitals can distort a crystal far more than it really does."], "caution": "Some of these results are doubtful; see the notes after them.", "values": {"magnetic_order": "ferromagnetic", "kind_of_order_is_decided_in_this_method": true, "net_moment_μB_per_formula_unit": 18.0, "magnetisation_T": 1.5, "site_moments_μB": {"Gd": 6.85, "Mo": 1.16}, "list_of_orders": [{"order": "parallel spins", "energy_meV_per_magnetic_atom": 0}, {"order": "spins opposed in none of the Mo–Mo pairs at 3.67 Å, 2/3 of the Gd–Gd pairs at 3.67 Å and half of the Gd–Mo pairs at 3.67 Å", "energy_meV_per_magnetic_atom": 1.3}, {"order": "Gd opposed to Mo (spins opposed in none of the Mo–Mo pairs at 3.67 Å, none of the Gd–Gd pairs at 3.67 Å and all of the Gd–Mo pairs at 3.67 Å)", "energy_meV_per_magnetic_atom": 5.1}]}, "measured": ["Measured on Gd2Mo2O7 (pyrochlore, Fd-3m): ordered moment 5.7 μB (for Gd, saturation value, neutron diffraction).", "Measured on Gd2Mo2O7 (Fd-3m): ordered moment 0.8 μB (for Mo, 1.7 K, neutron powder diffraction).", "Measured on Gd2Mo2O7 (Fd-3m): ordered moment 5.7 μB (for Gd, 1.7 K, neutron powder diffraction).", "Measured on Gd2Mo2O7 (cubic pyrochlore, Fd-3m): saturation moment per atom 1.436 μB (powder, 2.5 K, magnetisation)."], "structure": {"origin_choice": 2, "cell": {"a": 7.346, "c": 10.361}, "sites": [["Gd", "8c", 0, 0, 0], ["Mo", "8d", 0, 0, 0.5], ["O", "4a", 0, 0.25, 0.125], ["O", "8e", 0, 0.25, 0.4153], ["O", "16f", 0.2086, 0.0366, 0.6328]], "relaxed_in": "r²SCAN+U (U = 2.7 eV on Mo)", "starting_structure": "a calculated one from the Materials Project"}, "ground_state": {"method": "r²SCAN+U", "program": "dft", "energy_above_hull_meV_per_atom": 0}, "notes_on_the_results": {"notes": ["By their coarse meshes of k-points, the list's energies can be several meV off.", "The crystal's relaxation began in space group Fd-3m with 22 atoms in the primitive cell, and didn't keep that symmetry.", "One compound that might be among its lowest competing phases, Gd₄Mo₄O₁₁ (from the Materials Project, space group Pbam, with 76 atoms in its primitive cell), went uncalculated, so the energy above the hull may be too low.", "This is the lowest state found from 14 collinear starts. The list's distances and energies, per Gd or Mo atom, are from rougher runs with fewer k-points, on the structure relaxed from parallel spins. With the two compared states relaxed and with the full k-points, the best other state lies 1.3 meV per Gd or Mo atom higher. The list leaves out further states, from +7.8 up.", "The electrons with a U may settle in several states, and this is the lowest that a search found in this cell. The orbitals with a U have less symmetry than the starting structure, and the atoms were free to follow. A run that starts from free atoms' orbitals, with high parallel spins, ends instead in a metal. Before DFT's relaxation, which may have begun from a structure that a learned potential had relaxed, that lies 18 meV per atom above the lowest state that a search of the orbitals finds."]}}